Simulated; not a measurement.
{"formula": "VAgGa", "space_group": "P4/nmm", "property": "relaxed structure and formation energy", "method": {"name": "r²SCAN", "program": "dft", "known_error": "On magnetic metals in our tests, it missed measured formation enthalpies by 0.08 eV per atom and volumes by 2% on average. Its competing phases and elements may have used any of our builds. Put on one zero, their energies agreed within 0.13 meV per atom in nine of ten, but about one magnetic run in fifty ended in another state."}, "notes": ["A learned potential took the relaxation's first steps, and DFT finished it. No distortion of lower symmetry was looked for, except any that an order of spins or orbitals brings, so the crystal may be unstable against one.", "The hull is built from a list of measured and predicted phases of these elements, in the same method. Most of those were relaxed by a learned potential and then loosely by DFT, which in a few left the potential's cell as it was.", "In our tests the cohesive energies of 22 transition metals missed by 0.4 eV per atom on average, and a compound carries its elements' errors in proportion.", "The states at the Fermi level are averaged over about 0.1 eV.", "The formation energy is relative to bcc V, fcc Ag and α-Ga.", "Our list of phases has no other structure of this formula, so none was compared."], "caution": "Some of these results are doubtful; see the notes after them.", "structure": {"origin_choice": 2, "cell": {"a": 3.141, "c": 9.314}, "sites": [["V", "2c", 0.25, 0.25, 0.0654], ["Ag", "2c", 0.25, 0.25, 0.3959], ["Ga", "2c", 0.25, 0.25, 0.7777]], "relaxed_in": "r²SCAN", "before_relaxation": {"source": "a calculated one from the Alexandria database", "space_group": "P4/nmm", "origin_choice": 2, "cell": {"a": 3.153, "c": 9.377}, "sites": [["V", "2c", 0.25, 0.25, 0.0618], ["Ag", "2c", 0.25, 0.25, 0.3954], ["Ga", "2c", 0.25, 0.25, 0.7777]]}}, "values": {"formation_energy_eV_per_atom": -0.113, "energy_above_hull_meV_per_atom": 88, "cohesive_energy_eV_per_atom": 3.57, "band_gap_eV": 0.0, "states_at_fermi_level_per_eV_per_atom": 0.46, "unenhanced_sommerfeld_coefficient_mJ_per_K2_per_mol_of_atoms": 1.09, "density_g_per_cm3": 8.26, "volume_Å3_per_atom": 15.32, "magnetic_order": "antiferromagnetic", "kind_of_order_is_decided_in_this_method": true, "net_moment_μB_per_formula_unit": 0.0, "dimensions_of_bonding": 3, "is_polar": false, "nearest_neighbours_Å": {"V–V": 2.53, "V–Ga": 2.66, "Ag–Ga": 2.75}, "neighbours": {"V": "8 V (4 at 2.53 and 4 at 3.14 Å), 5 Ga (4 at 2.66 and 1 at 2.68 Å) and 1 Ag at 3.08 Å", "Ag": "4 Ga at 2.75 Å, 8 Ag (4 at 2.95 and 4 at 3.14 Å) and 1 V at 3.08 Å", "Ga": "5 V (4 at 2.66 and 1 at 2.68 Å), 4 Ag at 2.75 Å and 4 Ga at 3.14 Å"}, "lowest_mixture_of_other_formulas": [{"formula": "VGa", "space_group": "P4/mmm", "share_of_atoms": 0.667, "formation_energy_eV_per_atom": -0.301, "structure_is_by_analogy": true}, {"formula": "Ag", "share_of_atoms": 0.333}], "energy_above_that_mixture_meV_per_atom": 88}, "notes_on_the_results": {"notes": ["Only some starts reach its moments, and DFT often gives such a metal moments that the real one lacks, so this one's may not be real."]}, "run_times": {"relaxation_and_ground_state": ["The learned potential PET-OMat, first guess at the structure, which DFT may not use (6 atoms): 9 s on 4 vCPUs (AMD EPYC).", "r²SCAN single point, 12 runs: from 6 s (6 atoms, 100 k-points, spin-polarised) to 27 s (12 atoms, 192 k-points, spin-polarised, light settings) on 4 vCPUs (AMD EPYC), summing to 2.5 min.", "r²SCAN single point, 2 runs (12 atoms, spin-polarised): 12 s (484 k-points) and 14 s (192 k-points, light settings) on 16 vCPUs (AMD EPYC).", "r²SCAN relaxation, 2 runs (6 atoms, 392 k-points, 7 steps): 11 to 12 s each on 4 vCPUs (AMD EPYC).", "r²SCAN relaxation, 2 runs: 7 s (6 atoms, 968 k-points, 4 steps) and 23 s (12 atoms, 196 k-points, spin-polarised, 9 steps) on 16 vCPUs (AMD EPYC).", "r²SCAN single point with band energies (12 atoms, 484 k-points, bands at 151 k-points, spin-polarised): 37 s on 16 vCPUs (AMD EPYC).", "Together these used 37 vCPU-minutes."]}}